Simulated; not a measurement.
{"formula": "Sr3Pt2O6", "space_group": "C2/c", "property": "surface energy and band edges", "of": {"face": "(0 1 0)", "termination": "half a plane of Pt, with PtO4 at 0.70 Å beneath it as cut"}, "method": {"name": "r²SCAN on a slab, with HSE06 for the band edges that are marked so", "program": "dft", "known_error": "In our tests on ten faces, ionisation energies were on average 0.4 eV off in HSE06 and 0.8 in r²SCAN, and up to 1.1 and 1.7 too low (MgO), and seven faces' affinities 0.3 and 0.4 eV off on average, and up to 0.9 and 1.2; the surface energy is untested."}, "notes": ["The band edges are the crystal's own, and leave out the face's states in the gap.", "The cut leaves half of one plane on each side, and a face that ends in a whole plane can have very different values.", "The cut breaks 12.4 Sr–O (2.64 to 2.76 Å) and 9.3 Pt–O (2.03 to 2.05 Å) bonds per nm², for the two new faces together.", "The slab is bare and stoichiometric. A learned potential (PET-OMat) chose its cut and starting positions, from which r²SCAN relaxed it, with its middle held. A reconstruction may have been missed.", "The values leave out spin–orbit coupling.", "The remaining notes are on the crystal's structure and ground state.", "In our tests on compounds of Rh, Ir, Pd, Pt or Au with oxygen or a halogen, the gap in r²SCAN was typically 30 to 50% narrower than HSE06's, which may itself be too wide."], "caution": "Some of these results are doubtful; see the notes after them.", "structure": {"cell": {"a": 9.511, "b": 9.869, "c": 6.77, "beta": 90.96}, "sites": [["Sr", "4e", 0, 0.5913, 0.25], ["Sr", "8f", 0.1826, 0.075, 0.6258], ["Pt", "4c", 0.25, 0.25, 0], ["Pt", "4e", 0, 0.1804, 0.25], ["O", "8f", 0.054, 0.1737, 0.9585], ["O", "8f", 0.1574, 0.4324, 0.0636], ["O", "8f", 0.2148, 0.1849, 0.28]], "relaxed_in": "r²SCAN", "starting_structure": "a guess, made by putting other elements into another crystal's structure, and relaxing or resizing it with learned potentials", "slab": {"atoms": 110, "thickness_A": 24.7, "surface_cell": {"a": 6.77, "b": 9.51, "gamma": 89.0}}}, "values": {"surface_energy_J_per_m2": 1.51, "ionisation_energy_eV": 5.58, "electron_affinity_eV": 3.33, "ionisation_energy_hse06_eV": 6.34, "electron_affinity_hse06_eV": 2.74, "gap_at_face_eV": 0.11, "filled_surface_states_above_valence_top_eV": 0.28, "empty_surface_states_below_conduction_bottom_eV": 1.85, "tensile_surface_stress_averaged_over_directions_N_per_m": 0.2, "outer_atoms_move_out_from_slab_middle_A": {"Pt": -0.53}}, "ground_state": {"method": "r²SCAN", "program": "dft", "energy_above_hull_meV_per_atom": 0, "magnetic_order": "none"}, "notes_on_the_results": {"notes": ["Relaxing moves O atoms by up to 1.1 Å, so the values are of a face that has rearranged, and may no longer end as it was cut.", "Another cut of this face gives 1.18 J/m²."]}, "run_times": {"this_property": ["The learned potential PET-OMat, first guess at the structure, which DFT may not use (22 atoms): 9 s on 4 vCPUs (AMD EPYC).", "The learned potential PET-OMat, screening and relaxations of candidate slabs, 3 runs (at most 128 atoms): from 67 s (1 face) to 8.8 min (15 faces) on 16 vCPUs, summing to 12 min.", "r²SCAN relaxation in a fixed cell, 9 runs (cell with vacuum): from 31 s (66 atoms, 6 k-points, 5 steps) to 12 min (66 atoms, 36 k-points, 7 steps) on 16 vCPUs (Intel Xeon), summing to 26 min.", "r²SCAN single point, 15 runs: from 18 s (22 atoms, 105 k-points) to 8.1 min (44 atoms, 64 k-points, cell with vacuum) on 16 vCPUs (Intel Xeon), summing to 26 min.", "r²SCAN single point, 3 runs (22 atoms): from 12 s (54 k-points) to 30 s (45 k-points) on 4 vCPUs, summing to 62 s.", "r²SCAN single point with band energies, 4 runs (cell with vacuum): from 1.9 min (110 atoms, 9 k-points, bands at 17 k-points) to 14 min (66 atoms, 64 k-points, bands at 20 k-points) on 16 vCPUs (Intel Xeon), summing to 24 min.", "r²SCAN single point with band energies, 2 runs (22 atoms, bands at 1 k-point): 15 s (3×3×3 k-mesh) and 22 s (32 k-points) on 4 vCPUs (Intel Xeon).", "HSE06 single point with band energies (22 atoms, 32 k-points, bands at 2 k-points): 38 s on 16 vCPUs (AMD EPYC).", "HSE06 single point, 4 runs (cell with vacuum): from 2.1 min (66 atoms, 4 k-points) to 11 min (66 atoms, 6 k-points) on 16 vCPUs (Intel Xeon), summing to 20 min.", "Together these used 29 vCPU-hours.", "These runs were for 4 cuts of its faces together."]}}